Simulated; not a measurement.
{"formula": "Rb2Ag4S3", "space_group": "C2/m", "property": "point defect", "of": {"defect": "Sr on Ag's site", "site": ["Ag", "4i", 0.4813, 0, 0.8688]}, "method": {"name": "r²SCAN supercell at one k-point, searched from several starting structures in PBEsol, corrected for its size, and set against HSE06's band edges", "program": "VASP 6.6.1, with our DFT code for the band edges and the permittivity, and pydefect 0.10.1 for the correction"}, "notes": ["Only the nearest neighbours are listed, so longer bonds may be left out.", "The remaining notes are on the crystal's structure and ground state.", "r²SCAN puts Cu's and Ag's filled d levels too high, so such a compound's gap is typically 0.6 to 1.1 eV too narrow, and can close."], "values": {"host_band_gap_eV": 0.94, "stable_charges": [1, 0], "transition_levels": [{"charges": "+1/0", "above_valence_band_eV": 0.92, "below_conduction_band_eV": 0.02, "kind": "shallow donor"}], "formation_energy_with_fermi_level_at_valence_band_top_eV": {"+1": 0.96, "0": 1.88, "-1": 3.08}, "formation_energy_with_fermi_level_in_mid_gap_eV": 1.43, "growth_for_these_energies": {"favours_the_defect": "most", "chemical_potentials_from_elements_at_0_K_eV": {"Sr": -4.33, "Ag": 0.0}, "in_equilibrium_with": ["elemental Ag", "solid RbAgS from Alexandria", "solid RbAg₅S₃ from the Materials Project", "solid SrS from the Materials Project"]}}, "structure": {"cell": {"a": 18.093, "b": 4.3, "c": 11.851, "beta": 108.39}, "sites": [["Rb", "4i", 0.1688, 0, 0.3407], ["Rb", "4i", 0.3113, 0, 0.1581], ["Ag", "4i", 0.0841, 0, 0.5833], ["Ag", "4i", 0.0873, 0, 0.0079], ["Ag", "4i", 0.4813, 0, 0.8688], ["Ag", "4i", 0.4882, 0, 0.6258], ["S", "4i", 0.0324, 0, 0.7742], ["S", "4i", 0.347, 0, 0.8929], ["S", "4i", 0.3614, 0, 0.4596]], "relaxed_in": "r²SCAN", "starting_structure": "a calculated one from the Materials Project"}, "ground_state": {"method": "r²SCAN", "program": "our DFT code", "energy_above_hull_meV_per_atom": 1, "magnetic_order": "none"}, "notes_on_the_results": {"notes": ["Charges from +1 to −1 were calculated, in a supercell of 54 atoms whose images lie 11.1 Å apart. There, at one mean-value k-point, away from Γ, VASP relaxed 13 defect structures with PBEsol, and then, with r²SCAN, the best at each charge that the defect held. A relaxation stops, often at its first step in the second functional, once it is predicted to gain under 4 meV more in the first or 8 meV in the second, and that gain is counted. One that runs out of steps may have up to 50 meV left. The size correction (after Kumagai and Oba) uses a static permittivity of 8 to 22 by axis, from our DFT code's perturbation theory with r²SCAN. That functional gives this crystal a direct gap of only 0.44 eV, so the permittivity is a rough one, from a coarse k-mesh that avoids the points of high symmetry. Of three sites it is on the one that is lowest at a charge of +1, by 0.03 and 0.20 eV in PBEsol. Its other charges were started only there, and on another site its levels may differ. Of the four sites that Ag has, only three were calculated.", "Aligned by the mean electrostatic potential, HSE06's valence-band top lies 0.42 eV below r²SCAN's, and its conduction-band bottom 0.10 eV above r²SCAN's, whose gap is 0.42 eV with the supercell's settings. Unless it is said below, a deep level stays put while those edges move, so its depth changes by that edge's shift.", "The level (+1/0) is shallow: no deeper state of its electron was found by a search that began in PBEsol, and a hydrogen-like model with a calculated band mass of 0.31 free-electron masses binds it by roughly 0.022 eV. No negative state was found to be stable in the gap (though the crossing (+1/−1) lies only 0.12 eV inside the conduction band).", "At a charge of +1, it has 4 S at 2.82 to 3.18 Å and 4 Ag at 3.12 to 3.33 Å, where Ag had 3 S at 2.53 to 2.72 Å and 6 Ag at 2.92 to 3.07 Å (of which 2 Ag are now 3.60 to 3.64 Å away), and lies 0.5 Å off the site, and one Ag atom has moved 0.9 Å away from the defect's site.", "At a charge of −1 it or the atoms near it can rearrange, but the best such structure that was found misses being stable by 0.27 eV where it comes nearest: it has 4 S at 2.79 to 3.04 Å and 4 Ag at 3.13 to 3.35 Å, where Ag had 3 S at 2.53 to 2.72 Å and 6 Ag at 2.92 to 3.07 Å (of which 2 Ag are now 3.50 to 3.56 Å away), and lies 0.5 Å off the site, and one Ag atom has moved 0.8 Å away from the defect's site.", "These energies put the crystal 1 meV per atom above its competing phases of other formulas, which is within the functional's error, so it is taken as level with them, which narrows the chemical potentials' range or fixes them.", "At a charge of −1 the extra electrons spread widely from each of the search's usual starting structures that settled in PBEsol, whose conduction band lies too low. So four distorted starting structures were relaxed again at a k-point where that band lies 0.33 eV higher. The lowest structure that kept those electrons localised was relaxed in r²SCAN at the usual k-point, and kept them there too."], "on_the_method": {"known_error": "Twenty donors' levels were 0.15 eV from measured ones on average, but the seven deeper than 0.1 eV were 0.4 off and the worst 1.4; formation energies were 0.5 eV off for Schottky and Frenkel pairs, nearly all in halides, and a like calculation of neutral oxygen vacancies was 0.8 eV off."}}, "run_times": {"this_property": ["Our DFT code, r²SCAN single point (18 atoms, 24 k-points): 15 s on 4 vCPUs (AMD EPYC).", "Our DFT code, HSE06 single point, 2 runs (18 atoms, 60 k-points): 3.3 to 4.1 min each on 32 vCPUs (AMD EPYC).", "Our DFT code, r²SCAN single point with band energies (18 atoms, 60 k-points, bands at 4 k-points): 25 s on 4 vCPUs (AMD EPYC).", "Our DFT code, r²SCAN DFPT permittivity and Born charges with their ground state (18 atoms, 25 k-points): 4.7 min on 16 vCPUs (AMD EPYC).", "Our DFT code, r²SCAN DFPT Γ-point phonons with their ground state (18 atoms, 25 k-points): 23 min on 16 vCPUs (AMD EPYC).", "pydefect, finite-size charge corrections, 13 runs: 2 to 3 s each on 4 vCPUs (AMD EPYC), summing to 32 s.", "Its runs, timed or not, include those on the perfect crystal, and any on an element, but not those behind its hull of competing phases."]}}